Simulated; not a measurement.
{"formula": "TaV2B6", "space_group": "P6/mmm", "property": "optical response and colour of a metal", "method": {"name": "r²SCAN", "program": "dft", "known_error": "In our tests on 21 metals, its reflectance near 633 nm missed the measured one by 4 percentage points in the median, but by 19 to 28 in copper, TiN and AuAl₂, and in an earlier test by 38 in VN."}, "notes": ["The spectrum is that of independent particles, without local fields or spin–orbit coupling. The free electrons' damping isn't calculated, but taken as 0.1 eV. The transitions between bands are smeared by 0.1 eV, and their lifetimes, which would smooth peaks and dips, are left out.", "A reflectance is a flat surface's at normal incidence, and the colour is that of its mirror reflection in daylight. They and ε are means over polarisations. The film is free-standing and has that mean ε, and the sunlight is AM1.5G. The sphere is far smaller than the wavelength, and a value for a range is a mean over photon energy.", "The lowest plasmon is taken as the first energy at which ε₁ rises through zero with an ε₂ under 2, or under 5 if that zero is sharp. The strongest peak of energy loss can lie far higher. Over 8 eV ε₁ often grazes zero, so the plasmon can be many eV wide, and another zero could have counted. Its energy hasn't been tested against measurement."], "structure": {"cell": {"a": 5.24, "c": 3.133}, "sites": [["Ta", "1a", 0, 0, 0], ["V", "2c", "1/3", "2/3", 0], ["B", "6k", 0.3375, 0, 0.5]], "relaxed_in": "r²SCAN", "starting_structure": "a calculated one from the Alexandria database"}, "values": {"unscreened_plasma_energy_of_free_electrons_eV": 5.94, "least_unscreened_plasma_energy_over_polarisations_eV": 5.47, "polarisation_of_plasmon_and_onset": "along c", "lowest_plasmon_eV": 11.68, "interband_onset_eV": null, "reflectance_percent": {"450 nm": 43, "550 nm": 58, "633 nm": 62, "650 nm": 63}, "permittivity_at_633_nm": {"ε1": -8.6, "ε2": 18}, "interband_ε2": {"0.5 eV": 88, "0.75 eV": 62, "1 eV": 43, "1.25 eV": 29, "1.5 eV": 21, "2 eV": 17, "3 eV": 12, "5 eV": 11}, "plasmonic_quality_−ε1/ε2_at_633_nm": 0.49, "colour_CIELAB": {"L*": 80, "a*": 2, "b*": 14, "C*": 14}, "sunlight_absorbed_by_an_opaque_piece_percent": 34, "daylight_through_a_10_nm_film_percent": 30, "width_of_hyperbolic_range_eV": 0.0, "absorption_of_a_small_sphere_in_water_um2_per_um3": {"400 to 700 nm": 19, "700 to 1350 nm": 4.3}, "mean_interband_ε2_from_800_to_2500_nm": 46}, "ground_state": {"method": "r²SCAN", "program": "dft", "energy_above_hull_meV_per_atom": 37, "magnetic_order": "none"}, "notes_on_the_results": {"notes": ["The free electrons' plasma energy is 5.94 eV (5.5 across c and 6.8 along c). The plasmon is given for light polarised along c, where the crystal conducts best. That polarisation's ε₁ first rises through zero at 3.98 eV, but with an ε₂ of 8.7 that is too damped to count as a plasmon. The lowest zero that is sharp, or has little loss, is the plasmon at 11.68 eV.", "For light polarised along c, the ε₂ of the transitions between bands is already over 1 at 0.3 eV, the lowest energy that is looked at, so no onset is given. A clear window, in which it stays under 1 just above the plasmon, is looked for only where the plasmon lies under 5 eV.", "At 633 nm, depending on the polarisation, it reflects 60% across c and 67% along c, a contrast of 7 points.", "The absorption of a small sphere of it in water has no strong, clear peak between 0.5 and 5 eV, but rises to 39 μm² per μm³ by 5 eV. The sphere's plasmon needs ε₁ near −3.5 and a small ε₂.", "From 5.01 eV to 6.48 eV, ε₁ is negative for one polarisation and positive for another, and that is the widest of several such stretches. But to count as hyperbolic it has to be larger in size than ε₂ in both, and no such range is 0.05 eV wide. Within that stretch it comes nearest at 5.92 eV, where ε is 2.5 + 8.9i across c and −2.2 + 8.6i along c."]}, "run_times": {"this_property": ["r²SCAN single point with independent-particle optics (9 atoms, 1,134 k-points, 73 bands, k·p interpolation between the k-points): 52 s on 4 vCPUs (AMD EPYC)."]}}